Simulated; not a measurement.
{"formula": "ZnAl2O4", "space_group": "Fd-3m", "property": "the optical frequencies, with the atoms that move in each", "method": {"name": "lattice dynamics at Γ, starting from the crystal as relaxed in BEEF-vdW", "program": "VASP 6.6.1", "run_in": "BEEF-vdW", "as_run": ["VASP calculated the vibrations at Γ from displacements in BEEF-vdW, for the relaxed crystal."], "in_general": "The harmonic frequencies at the zone centre of the primitive cell are calculated in the ground state's own method and magnetic order, for a metal or an insulator. They leave out the longitudinal shift, anharmonicity and the rest of the zone, so they can't show that a crystal is stable. Against 15 or more crystals' measurements, r²SCAN's and HSE06's highest frequency was typically 2 or 3% off, more if soft. Our DFT code gives the force constants, or VASP the forces on displaced atoms, from which our own scripts take them. The scripts impose the crystal's symmetry and the acoustic sum rule, and find the modes."}, "notes": ["VASP calculated the vibrations at Γ from displacements in BEEF-vdW, for the relaxed crystal."], "structure": {"origin_choice": 2, "cell": {"a": 8.187}, "sites": [["Zn", "8a", 0.125, 0.125, 0.125], ["Al", "16d", 0.5, 0.5, 0.5], ["O", "32e", 0.2646, 0.2646, 0.2646]], "relaxed_in": "BEEF-vdW", "starting_structure": "a measured one from the Crystallography Open Database"}, "values": {"lowest_optical_vibration_at_Γ_in_cm⁻¹": 186, "highest_vibration_at_Γ_without_the_longitudinal_shift_in_cm⁻¹": 742}, "notes_on_the_results": {"notes": ["Optical vibrations at Γ in cm⁻¹, each with the element that has the largest share of its kinetic energy: 186 (×3, 95% Zn), 209 (×3, 56% Zn), 246 (×3, 82% Al), 339 (×3, 100% O), 374 (×2, 100% Al), 401 (×2, 100% O), 441 (×3, 82% O), 452 (×3, 61% Al), 476 (×3, 95% O), 524 (×3, 53% O), 579 (×2, 100% O), 622 (×3, 54% O), 629 (×3, 99% O), 640 (100% Al), 733 (100% O), 742 (100% O). In a polar crystal these are the transverse frequencies.", "Each element's frequency in cm⁻¹, if one of its atoms moved in every primitive cell, all in step, with the other atoms held, as a root mean square over sites and directions: Zn 213, Al 430 and O 504. The root mean square of all the frequencies at Γ, with the three acoustic ones as zero, is 452 cm⁻¹."]}, "run_times": {"this_calculation": ["VASP, BEEF-vdW forces in one displaced cell for Γ phonons, 4 runs (14 atoms, 4×4×4 k-mesh): 79 s to 5.9 min each on 16 vCPUs, summing to 14 min."]}}